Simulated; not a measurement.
{"formula": "C", "space_group": "Fd-3m", "property": "a dopant's or impurity's charge states, levels and formation energy", "of": {"defect": "S on C's site"}, "series": ["Guests on C's site in C (Fd-3m)", "S on C's site in different crystals"], "results": {"r²SCAN": {"method": {"name": "r²SCAN supercell at one k-point, searched from several starting structures in PBEsol, corrected for its size, and set against HSE06's band edges, with the energies of the states that are stable or nearly so from a larger supercell of 280 atoms", "program": "VASP 6.6.1 for the supercells and the alignment of the band edges, and our DFT code for the host's permittivities, gap in HSE06 and competing phases, with our own scripts for the search, the relaxations and the size correction", "known_error": "As it's run here, against 16 measured levels of s and p elements on a site (12 in Si or Ge), this method was 0.09 eV off on average, or 7% of the gap (34% at worst), where guessing mid-gap is 31% off. That passed our mark. It gave no value for 2 more. The tests of the method as it's run here weren't blind: the calculation, and our rules for which values count, were refined after results on those cases had been seen, though nothing was fitted to them. Formation energies were checked only for 8 interstitial 3d metals in Si, and were 0.43 eV (16%) from measured ones on average, and mostly too low.", "formation_energies": "They are VASP's, all shifted by under 0.01 eV, which is our DFT code's difference from it on single points at a charge of +1, each with its own elements. That is because VASP's PAW files here are lighter."}, "values": {"host_band_gap_in_HSE06_eV": 5.3, "stable_charges": [2, 1, 0, -1], "transition_levels": [{"charges": "+2/+1", "above_valence_band_eV": 2.55, "below_conduction_band_eV": 2.75}, {"charges": "+1/0", "above_valence_band_eV": 3.73, "below_conduction_band_eV": 1.57}, {"charges": "0/-1", "above_valence_band_eV": 4.96, "below_conduction_band_eV": 0.34}], "formation_energy_with_fermi_level_at_valence_band_top_eV": {"+2": 4.86, "+1": 7.41, "0": 11.13, "-1": 16.09, "-2": 22.24}, "formation_energy_with_fermi_level_in_mid_gap_eV": 10.06, "growth_for_these_energies": {"favours_the_defect": "most", "chemical_potentials_from_elements_at_0_K_eV": {"S": 0.0, "C": 0.12}, "in_equilibrium_with": ["elemental S"]}, "unpaired_electrons": {"+2": 0, "+1": 1, "0": 0, "-1": 1}, "capture_of_a_carrier": {"charge_before": 2, "captures": "electron", "zero_phonon_line_eV": 2.75, "relaxation_energy_eV": 0.36, "mean_phonon_energy_meV": 101, "huang_rhys_factor": 3.6, "classical_barrier_to_nonradiative_capture_eV": 3.95, "emission_peak_if_radiative_eV": 2.39, "emission_width_at_300_K_eV": 0.46}}, "bader_charges": {"method": "Bader's partition of r²SCAN's density in our DFT code, on VASP's structures and spins, in units of e. They are usually much smaller than formal charges.", "by_the_cell's_charge": {"+2": {"guest": 0.53, "atom_that_it_replaces": 0.0, "nearest_neighbours": [{"element": "C", "count": 4, "mean_charge": -0.15, "in_the_perfect_crystal": 0.0}]}, "+1": {"guest": 0.61, "atom_that_it_replaces": 0.0, "nearest_neighbours": [{"element": "C", "count": 4, "mean_charge": -0.17, "in_the_perfect_crystal": 0.0}]}, "0": {"guest": 0.69, "atom_that_it_replaces": 0.0, "nearest_neighbours": [{"element": "C", "count": 4, "mean_charge": -0.21, "in_the_perfect_crystal": 0.0}]}, "−1": {"guest": 0.6, "atom_that_it_replaces": 0.0, "nearest_neighbours": [{"element": "C", "count": 4, "mean_charge": -0.21, "in_the_perfect_crystal": 0.0}]}}}, "second_code": {"method": "Our DFT code repeated the stable states in r²SCAN as single points on VASP's structures and spins, with its own PAW files and its own energies of the elements. It then searched each for a lower electronic state, with the spin free and the atoms held. The structures, the band edges, any change in a larger supercell and any hydrogen-like estimate are taken from the first calculation, so those aren't checked.", "levels_above_valence_band": {"(+2/+1)": {"VASP_eV": 2.55, "dft_eV": 2.58, "difference_as_percent_of_the_gap": 0.6}, "(+1/0)": {"VASP_eV": 3.73, "dft_eV": 3.71, "difference_as_percent_of_the_gap": -0.2}, "(0/−1)": {"VASP_eV": 4.96, "dft_eV": 4.98, "difference_as_percent_of_the_gap": 0.4}}, "formation_energy_from_the_elements_in_mid_gap": {"VASP_eV": 9.94, "dft_eV": 9.94, "difference_as_percent": 0.0}, "search_by_charge": {"+2": "It found no state more than 0.05 eV lower.", "+1": "It found no state more than 0.05 eV lower.", "0": "It found no state more than 0.05 eV lower.", "−1": "It found no state more than 0.05 eV lower."}}, "g0w0": {"method": "Our DFT code ran G₀W₀ from r²SCAN, without spin–orbit coupling, on the host's own cell, with a k-mesh of 6×6×6, and on the defect's closed shells, with the supercell's 128 sites and one k-point. A closed shell's quasiparticle gives the level with the atoms held, and our own code corrects that for the cell's size, taking its charge as a point. VASP's energy of the relaxation that follows is added where an electron leaves, and subtracted where one arrives. A level that takes several electrons at once is the mean of its steps. These levels weren't converged in the cell's size or checked against measurements, and a d or f level can depend strongly on the functional from which G₀W₀ starts.", "host's_gap_eV": 5.78, "levels": {"(+2/+1)": {"r²SCAN's_level_as_percent_of_HSE06's_gap": 48, "G₀W₀'s_level_above_its_valence_band_eV": 2.85, "as_percent_of_its_gap": 49, "steps": [{"from_charge": 2, "to_charge": 1, "G₀W₀'s_level_with_the_atoms_held_eV": 3.12, "r²SCAN's_relaxation_energy_eV": 0.36, "change_in_a_larger_supercell_eV": 0.09}]}, "(+1/0)": {"r²SCAN's_level_as_percent_of_HSE06's_gap": 70, "G₀W₀'s_level_above_its_valence_band_eV": 3.9, "as_percent_of_its_gap": 68, "steps": [{"from_charge": 0, "to_charge": 1, "G₀W₀'s_level_with_the_atoms_held_eV": 3.47, "r²SCAN's_relaxation_energy_eV": 0.4, "change_in_a_larger_supercell_eV": 0.04}]}, "(0/−1)": {"r²SCAN's_level_as_percent_of_HSE06's_gap": 94, "G₀W₀'s_level_above_its_valence_band_eV": 5.43, "as_percent_of_its_gap": 94, "steps": [{"from_charge": 0, "to_charge": -1, "G₀W₀'s_level_with_the_atoms_held_eV": 5.74, "r²SCAN's_relaxation_energy_eV": 0.18, "change_in_a_larger_supercell_eV": -0.13}]}}}}, "HSE06": {"method": {"name": "HSE06 supercell at one k-point, with the atoms relaxed from where r²SCAN left them after a search in PBEsol, and corrected for its size, with r²SCAN's changes of energy in a larger supercell of 280 atoms", "program": "Our DFT code, after the semilocal runs in VASP 6.6.1, with our own scripts for the search, the relaxations and the size correction", "known_error": "As it's run here, against 18 measured levels of s and p elements on a site (13 in Si or Ge), this method was 0.08 eV off on average, or 9% of the gap (36% at worst), and mostly too high, where guessing mid-gap is 32% off. That passed our mark. The tests of the method as it's run here weren't blind: the calculation, and our rules for which values count, were refined after results on those cases had been seen, though nothing was fitted to them."}, "values": {"host_band_gap_eV": 5.3, "stable_charges": [2, 1, 0, -1], "transition_levels": [{"charges": "+2/+1", "above_valence_band_eV": 2.54, "below_conduction_band_eV": 2.76}, {"charges": "+1/0", "above_valence_band_eV": 3.63, "below_conduction_band_eV": 1.67}, {"charges": "0/-1", "above_valence_band_eV": 5.14, "below_conduction_band_eV": 0.16}], "capture_of_a_carrier": {"charge_before": 2, "captures": "electron", "zero_phonon_line_eV": 2.76, "relaxation_energy_eV": 0.4, "mean_phonon_energy_meV": 93, "huang_rhys_factor": 4.3, "classical_barrier_to_nonradiative_capture_eV": 3.51, "emission_peak_if_radiative_eV": 2.36, "emission_width_at_300_K_eV": 0.47}}}, "DD-RSH-CAM": {"method": {"name": "DD-RSH-CAM supercell at one k-point, with the atoms relaxed from where r²SCAN left them after a search in PBEsol, and corrected for its size, with r²SCAN's changes of energy in a larger supercell of 280 atoms", "program": "Our DFT code, after the semilocal runs in VASP 6.6.1, with our own scripts for the search, the relaxations and the size correction", "known_error": "As it's run here, against 16 measured levels of s and p elements on a site (13 in Si or Ge), this method was 0.10 eV off on average, or 10% of the gap (42% at worst), and mostly too high, where guessing mid-gap is 31% off. That passed our mark. It gave no value for 2 more. The tests of the method as it's run here weren't blind: the calculation, and our rules for which values count, were refined after results on those cases had been seen, though nothing was fitted to them."}, "values": {"host_band_gap_eV": 5.56, "stable_charges": [2, 1, 0, -1], "transition_levels": [{"charges": "+2/+1", "above_valence_band_eV": 2.73, "below_conduction_band_eV": 2.82}, {"charges": "+1/0", "above_valence_band_eV": 3.79, "below_conduction_band_eV": 1.77}, {"charges": "0/-1", "above_valence_band_eV": 5.26, "below_conduction_band_eV": 0.3}], "capture_of_a_carrier": {"charge_before": 2, "captures": "electron", "zero_phonon_line_eV": 2.82, "relaxation_energy_eV": 0.39, "mean_phonon_energy_meV": 93, "huang_rhys_factor": 4.2, "classical_barrier_to_nonradiative_capture_eV": 3.8, "emission_peak_if_radiative_eV": 2.43, "emission_width_at_300_K_eV": 0.46}}}}, "formation_energy_from_the_elements_in_mid_gap": {"about": "The guest comes from its element at 0 K, and any atom that it replaces returns to its own, so no compound limits their chemical potentials. The Fermi level is in the middle of HSE06's gap, and each method has its own lowest charge there. The elements have r²SCAN's structures and magnetic orders in each method, but for weak moments and moves worth under 0.05 eV, and any change that r²SCAN found in a larger supercell is added in each. Unless it's noted otherwise, the r²SCAN and rev-vdW-DF2 values are VASP's, shifted by our DFT code's difference from it on single points in r²SCAN. The HSE06 value comes from the same code and supercells as its levels, with no dispersion forces. The rev-vdW-DF2 value comes from single points in VASP on r²SCAN's structures and spins, at each charge within 0.5 eV of the lowest in r²SCAN. HSE06's and rev-vdW-DF2's formation energies haven't been checked against measurements.", "r²SCAN": {"program": "VASP, shifted towards our DFT code", "charge": 1, "energy_eV": 9.94}, "HSE06": {"program": "our DFT code", "charge": 1, "energy_eV": 9.92, "by_charge_with_fermi_level_at_valence_band_top_eV": {"+2": 4.74, "+1": 7.28, "0": 10.9, "−1": 16.04}}, "rev-vdW-DF2": {"program": "VASP, shifted towards our DFT code", "charge": 1, "energy_eV": 9.96}, "agreement": {"on_the_sign": "they agree", "spread_eV": 0.04, "spread_as_percent_of_the_mean_size": 0}}, "explaining_quantities": {"about": "These are for the first supercell, and the charges that came out stable, except those whose energy is only an estimate. Each functional relaxes from the last one's structure, and stops once it's predicted to gain under 8 meV more (16 in r²SCAN, after its first step), so distances may be a few hundredths of an Å off its own minimum, or still the last one's. One k-point can split bonds that should be equal, by as much as 6% for a soft centre in a narrow gap, and so a splitting of that size doesn't show a real distortion. A guest's move off its site may be false too. Orbitals are Kohn–Sham ones at the supercell's one k-point, which misses the band edges, and count from that functional's own valence-band top with no correction for the cell's charge, so they aren't transition levels. The nearest atoms needn't all be bonded.", "host_band_edges_on_r²SCAN's_structure_with_the_mean_potentials_aligned": {"r²SCAN": {"valence_band_top_eV": 0.0, "conduction_band_bottom_eV": 4.33}, "HSE06": {"valence_band_top_eV": -0.6, "conduction_band_bottom_eV": 4.7}}, "host_static_permittivity_in_r²SCAN_principal_values": [5.8, 5.8, 5.8], "r²SCAN": {"moments_and_shares": "within VASP's atomic spheres", "nearest_atoms_of_the_replaced_atom_Å": {"C": [1.54, 1.54, 1.54, 1.54]}, "by_charge": {"+2": {"nearest_atoms_Å": {"C": [1.69, 1.69, 1.69, 1.69]}, "guest_off_its_site_Å": 0.0, "largest_move_of_a_host_atom_Å": 0.15, "the_cell's_moment_μB": 0, "highest_filled_orbital": {"eV": -0.47, "percent_on_the_guest": 0}, "lowest_empty_orbital": {"eV": 3.06, "percent_on_the_guest": 23}}, "+1": {"nearest_atoms_Å": {"C": [1.7, 1.7, 1.71, 1.71]}, "guest_off_its_site_Å": 0.09, "largest_move_of_a_host_atom_Å": 0.22, "the_cell's_moment_μB": 1, "moment_on_the_guest_μB": 0.17, "highest_filled_orbital": {"eV": 2.46, "percent_on_the_guest": 26}, "lowest_empty_orbital": {"eV": 3.54, "percent_on_the_guest": 26}}, "0": {"nearest_atoms_Å": {"C": [1.7, 1.7]}, "guest_off_its_site_Å": 0.2, "largest_move_of_a_host_atom_Å": 0.29, "the_cell's_moment_μB": 0, "highest_filled_orbital": {"eV": 3.13, "percent_on_the_guest": 28}, "lowest_empty_orbital": {"eV": 4.31, "percent_on_the_guest": 23}}, "-1": {"nearest_atoms_Å": {"C": [1.69, 1.69, 1.8, 1.8]}, "guest_off_its_site_Å": 0.29, "largest_move_of_a_host_atom_Å": 0.3, "the_cell's_moment_μB": 1, "moment_on_the_guest_μB": 0.17, "highest_filled_orbital": {"eV": 4.08, "percent_on_the_guest": 29}, "lowest_empty_orbital": {"eV": 4.78, "percent_on_the_guest": 13}}}}, "HSE06": {"moments_and_shares": "Hirshfeld's and Voronoi's, in our DFT code", "nearest_atoms_of_the_replaced_atom_Å": {"C": [1.54, 1.54, 1.54, 1.54]}, "by_charge": {"+2": {"nearest_atoms_Å": {"C": [1.7, 1.7, 1.7, 1.7]}, "guest_off_its_site_Å": 0.0, "largest_move_of_a_host_atom_Å": 0.16, "the_cell's_moment_μB": 0, "highest_filled_orbital": {"eV": -0.51, "percent_on_the_guest": 0}, "lowest_empty_orbital": {"eV": 3.96, "percent_on_the_guest": 30}}, "+1": {"nearest_atoms_Å": {"C": [1.7, 1.7, 1.72, 1.72]}, "guest_off_its_site_Å": 0.09, "largest_move_of_a_host_atom_Å": 0.23, "the_cell's_moment_μB": 1, "moment_on_the_guest_μB": 0.35, "highest_filled_orbital": {"eV": 2.68, "percent_on_the_guest": 32}, "lowest_empty_orbital": {"eV": 4.53, "percent_on_the_guest": 28}}, "0": {"nearest_atoms_Å": {"C": [1.71, 1.71, 1.74]}, "guest_off_its_site_Å": 0.22, "largest_move_of_a_host_atom_Å": 0.31, "the_cell's_moment_μB": 0, "highest_filled_orbital": {"eV": 3.23, "percent_on_the_guest": 31}, "lowest_empty_orbital": {"eV": 5.32, "percent_on_the_guest": 22}}, "-1": {"nearest_atoms_Å": {"C": [1.7, 1.7, 1.82, 1.82]}, "guest_off_its_site_Å": 0.3, "largest_move_of_a_host_atom_Å": 0.32, "the_cell's_moment_μB": 1, "moment_on_the_guest_μB": 0.29, "highest_filled_orbital": {"eV": 4.55, "percent_on_the_guest": 28}, "lowest_empty_orbital": {"eV": 5.77, "percent_on_the_guest": 12}}}}, "DD-RSH-CAM": {"moments_and_shares": "Hirshfeld's and Voronoi's, in our DFT code", "nearest_atoms_of_the_replaced_atom_Å": {"C": [1.54, 1.54, 1.54, 1.54]}, "by_charge": {"+2": {"nearest_atoms_Å": {"C": [1.7, 1.7, 1.7, 1.7]}, "guest_off_its_site_Å": 0.0, "largest_move_of_a_host_atom_Å": 0.16, "the_cell's_moment_μB": 0, "highest_filled_orbital": {"eV": -0.52, "percent_on_the_guest": 0}, "lowest_empty_orbital": {"eV": 4.33, "percent_on_the_guest": 29}}, "+1": {"nearest_atoms_Å": {"C": [1.7, 1.7, 1.72, 1.72]}, "guest_off_its_site_Å": 0.09, "largest_move_of_a_host_atom_Å": 0.23, "the_cell's_moment_μB": 1, "moment_on_the_guest_μB": 0.34, "highest_filled_orbital": {"eV": 2.7, "percent_on_the_guest": 32}, "lowest_empty_orbital": {"eV": 4.86, "percent_on_the_guest": 27}}, "0": {"nearest_atoms_Å": {"C": [1.71, 1.71]}, "guest_off_its_site_Å": 0.22, "largest_move_of_a_host_atom_Å": 0.31, "the_cell's_moment_μB": 0, "highest_filled_orbital": {"eV": 3.21, "percent_on_the_guest": 30}, "lowest_empty_orbital": {"eV": 5.61, "percent_on_the_guest": 21}}, "-1": {"nearest_atoms_Å": {"C": [1.7, 1.7, 1.81, 1.81]}, "guest_off_its_site_Å": 0.29, "largest_move_of_a_host_atom_Å": 0.32, "the_cell's_moment_μB": 1, "moment_on_the_guest_μB": 0.29, "highest_filled_orbital": {"eV": 4.5, "percent_on_the_guest": 27}, "lowest_empty_orbital": {"eV": 6.05, "percent_on_the_guest": 11}}}}}, "structure": {"host": {"relaxed_in": "r²SCAN", "relaxed_by": "our DFT code", "origin_choice": 2, "cell": {"a": 3.56}, "sites": [["C", "8a", 0.125, 0.125, 0.125]], "starting_structure": "a measured one from the Crystallography Open Database"}, "defect_in_r²SCAN": {"supercell_vectors_Å": [[7.119, -7.119, 0.0], [7.119, 0.0, 7.119], [0.0, -7.119, 7.119]], "the_16_nearest_atoms_from_the_guest_by_charge_Å": {"+2": [["C", -0.98, 0.97, 0.97], ["C", -0.98, -0.97, -0.97], ["C", 0.97, 0.98, -0.98], ["C", 0.97, -0.98, 0.98], ["C", 0.0, 1.81, 1.81], ["C", 1.81, 0.0, 1.81], ["C", 1.81, 1.81, 0.0], ["C", -0.01, 1.81, -1.81], ["C", 1.81, -0.01, -1.81], ["C", 0.0, -1.81, -1.81], ["C", -1.81, 1.81, -0.01], ["C", 1.81, -1.81, 0.0], ["C", -0.01, -1.81, 1.81], ["C", -1.81, 0.01, -1.81], ["C", -1.81, -1.81, 0.01], ["C", -1.81, -0.01, 1.81]], "+1": [["C", -0.83, 1.04, 1.04], ["C", -0.84, -1.04, -1.04], ["C", 1.02, 0.97, -0.97], ["C", 1.02, -0.97, 0.97], ["C", -1.7, -0.02, -1.82], ["C", -1.7, -1.82, -0.02], ["C", -1.7, 1.82, 0.02], ["C", -1.7, 0.02, 1.82], ["C", 0.08, 1.81, -1.81], ["C", 0.08, -1.81, 1.81], ["C", 1.88, 0.0, -1.8], ["C", 1.88, -1.8, 0.0], ["C", 1.88, 1.8, 0.0], ["C", 1.88, 0.0, 1.8], ["C", 0.1, -1.85, -1.85], ["C", 0.1, 1.85, 1.85]], "0": [["C", -0.7, -1.1, -1.1], ["C", -0.7, 1.1, 1.1], ["C", 1.1, -0.95, 0.95], ["C", 1.1, 0.95, -0.95], ["C", -1.57, 0.05, 1.83], ["C", -1.57, -1.83, -0.05], ["C", -1.57, 1.83, 0.05], ["C", -1.57, -0.05, -1.83], ["C", 0.19, -1.8, 1.8], ["C", 0.19, 1.8, -1.8], ["C", 1.97, -1.79, -0.01], ["C", 0.22, -1.87, -1.88], ["C", 1.97, 0.01, 1.79], ["C", 1.97, 1.79, 0.0], ["C", 0.21, 1.88, 1.87], ["C", 1.97, -0.01, -1.79]], "-1": [["C", -0.64, 1.1, 1.1], ["C", -0.64, -1.1, -1.1], ["C", 1.22, 0.94, -0.94], ["C", 1.22, -0.94, 0.94], ["C", -1.5, -0.06, -1.83], ["C", -1.5, 0.06, 1.83], ["C", -1.5, 1.83, 0.05], ["C", -1.5, -1.83, -0.05], ["C", 0.29, -1.79, 1.78], ["C", 0.28, 1.78, -1.78], ["C", -2.33, 0.87, -0.87], ["C", -2.33, -0.87, 0.87], ["C", 0.29, -1.87, -1.87], ["C", 0.29, 1.87, 1.87], ["C", 2.06, 0.0, -1.78], ["C", 2.06, 0.0, 1.78]]}}}, "notes": {"on all the methods": ["Charges from +2 to −2 were calculated, in a supercell of 128 atoms whose images lie 10.1 Å apart. There, at one mean-value k-point, away from Γ, VASP relaxed 48 defect structures with PBEsol, and then, with r²SCAN, the best at each charge that the defect held. A relaxation stops, often at its first step in the second functional, once it is predicted to gain under 4 meV more in the first or 8 meV in the second (16 after its first step), and that gain is counted. One that runs out of steps may have up to 50 meV left. The size correction (after Kumagai and Oba) uses a static permittivity of 5.8. Of the structures in PBEsol, 32 began from random distortions, at charges of +2, +1, 0 and −1. Where PBEsol left other forms near the best there, the lowest few were relaxed in r²SCAN too. That stage found no clearly lower state that is counted.", "Only the nearest neighbours are listed, so longer bonds may be left out.", "Every value leaves out spin–orbit coupling, which in r²SCAN hardly changes the host's gap.", "The host was relaxed with its symmetry kept. On a coarser k-mesh that both codes took, VASP's gap with the supercell's PAW files differs from our DFT code's in HSE06 by −0.018 eV (−0.3%), and in DD-RSH-CAM by −0.009 eV (−0.2%).", "DD-RSH-CAM's share of exact exchange comes from the electronic permittivity in r²SCAN, and wasn't made self-consistent. Fitted to the screening in the random-phase approximation on r²SCAN's bands, its inverse range is 1.68 Å⁻¹.", "The search can still miss a lower structure. In 91 settled defects of a random sample, twelve further random starting structures at each charge that they held lowered the least energy at some Fermi level by over 0.1 eV in 11, in r²SCAN's first supercell. The median of those falls was 0.4 eV (17% of the gap), and the largest 1.9 eV. Counting unstable charges too, 27 of 424 states fell by over 0.1 eV. This record's values include no such further random structures.", "To scale any error here, 0.1 eV is 1.9% of this crystal's gap in HSE06. The tests and other runs of ours that the methods' notes cite mostly used earlier builds of the programs."], "on r²SCAN": ["Aligned by the mean electrostatic potential, HSE06's valence-band top lies 0.60 eV below r²SCAN's, and its conduction-band bottom 0.38 eV above r²SCAN's, whose gap is 4.33 eV with the supercell's settings. Unless it is said below, a deep level stays put while those edges move, so its depth changes by that edge's shift.", "With r²SCAN, VASP also relaxed the states that are stable or nearly so in a larger supercell, of 280 atoms whose images lie 12.8 Å apart, and corrected them likewise. That changed their energies by −0.07 eV at +2, +0.02 eV at +1, +0.06 eV at 0 and −0.07 eV at −1. The results include those changes, while the structures and the relaxation that follows a capture are the first cell's. Any other charge takes the change of the nearest one that was repeated. Counting from the valence-band top, the first cell alone gave (+2/+1) at 2.45 eV; (+1/0) at 3.69 eV; (0/−1) at 5.09 eV. A still larger cell might move (0/−1) by up to as much again, either way.", "At a charge of +2, it has 4 C at 1.69 Å, where C had 4 C at 1.54 Å. At a charge of +1, with one unpaired electron and 73% of the atoms' spin on one S and two C, it has 4 C at 1.70 Å, where C had 4 C at 1.54 Å. At a charge of −1, with one unpaired electron and 63% of the atoms' spin on one S and two C, it has 4 C at 1.69 to 1.80 Å, where C had 4 C at 1.54 Å, and lies 0.3 Å off the site.", "At a charge of +2 the defect can capture an electron from the conduction-band bottom, which frees 2.75 eV. The atoms then move, by 1.0 amu^½ Å in mass-weighted distance, and give 0.36 eV to phonons, so the emission peaks at 2.39 eV. By the forces that set off that motion, the phonons' mean energy is 101 meV, and so the Huang–Rhys factor is 3.6. That makes the band 0.45 eV wide at half its height in the cold, and 0.46 eV at 300 K. The two states' parabolas cross 4.0 eV up, which is the classical barrier to capture without light. Any error in HSE06's gap passes into these energies. Stiff modes rule the phonons' mean energy, so the Huang–Rhys factor is a lower bound. In our tests of an earlier version of this method in GaN, emission peaks were 0.15 to 0.9 eV too low, or 4 to 26% of its gap.", "At a charge of −2, where it isn't stable, the last carriers may be the band's own, which only so small a cell holds near the defect. The size correction reaches 1.9 eV in the first supercell, so the energy at a charge of +2 is less sure. The level (0/−1) lies inside r²SCAN's own conduction band, and would leave the gap if it moved with that edge to HSE06's. HSE06 often makes so wide a gap too narrow, by a few tenths of an eV or, in the widest, by over 2 eV, so levels may lie further from one edge or both than is given, and one just inside the true gap may be missed. The edges' error also passes into the formation energies of charged states, and of those with a shallow or localised carrier.", "The chemical potentials rest on energies at 0 K in r²SCAN, by our DFT code, of the elements, the host and any competing phases, each relaxed within its symmetry and searched for lower magnetic states in small cells. Those phases were picked from lists of known and predicted crystals by earlier calculations and learned potentials' estimates, so one may have been missed. Unmeasured cells that seem to be only the host with a little of the guest weren't counted.", "Carbon's chemical potential is diamond's own, counted from graphite."], "on HSE06": ["Our DFT code then relaxed the perfect cell and five of the defect's structures in HSE06, on the same lattice. The perfect cell's atoms hardly moved. The valence-band top is the perfect cell's highest level, moved by HSE06's step from its k-point to the true top, and the gap of 5.3 eV is HSE06's by our DFT code.", "At each structure's end our DFT code searched for a lower electronic state, with the net spin free. The atoms were held in that search, so it can miss a state that is lower only once they have moved. For the states that count it found none more than 0.03 eV lower.", "With r²SCAN, VASP also relaxed the states that are stable or nearly so in a larger supercell, of 280 atoms whose images lie 12.8 Å apart, and corrected them likewise. That changed their energies by −0.07 eV at +2, +0.02 eV at +1, +0.06 eV at 0 and −0.07 eV at −1. HSE06 wasn't run in that cell, and its energies at those charges are given the same changes. A still larger cell might move a level by up to as much again, either way. Any other charge takes the change of the nearest one that was repeated.", "As the Fermi level rises through the gap, the defect's charge goes from +2 to +1, then 0, then −1. (+2/+1) lies 2.54 eV above the valence-band top and 2.76 eV below the conduction-band bottom. (+1/0) lies 3.63 eV above the valence-band top and 1.67 eV below the conduction-band bottom. (0/−1) lies 5.14 eV above the valence-band top and 0.16 eV below the conduction-band bottom.", "Counting from the valence-band top, the study from r²SCAN's energies, in the same gap, has (+2/+1) at 2.55 eV; (+1/0) at 3.73 eV; (0/−1) at 4.96 eV.", "At a charge of +2, it has 4 C at 1.70 Å, where C had 4 C at 1.54 Å. At a charge of +1, with one unpaired electron and 35% of the atoms' spin on one S, it has 4 C at 1.71 Å, where C had 4 C at 1.54 Å. At a charge of −1, with one unpaired electron, it has 4 C at 1.70 to 1.82 Å, where C had 4 C at 1.54 Å, and lies 0.3 Å off the site.", "The defect's own relaxation in HSE06 gained 0.01 eV at +2, 0.01 eV at +1, 0.02 eV at 0, 0.02 eV at −1 and 0.02 eV at −2.", "At a charge of +2 the defect can capture an electron from the conduction-band bottom, which frees 2.76 eV. The atoms then move, by 0.9 amu^½ Å in mass-weighted distance, and give 0.40 eV to phonons, so the emission peaks at 2.36 eV. By the forces that set off that motion, the phonons' mean energy is 93 meV, and so the Huang–Rhys factor is 4.3. That makes the band 0.45 eV wide at half its height in the cold, and 0.47 eV at 300 K. The two states' parabolas cross 3.5 eV up, which is the classical barrier to capture without light. Any error in HSE06's gap passes into these energies. Stiff modes rule the phonons' mean energy, so the Huang–Rhys factor is a lower bound. This hybrid's light, as it's calculated here, wasn't checked against measurement.", "HSE06 often makes so wide a gap too narrow, by a few tenths of an eV or, in the widest, by over 2 eV, so levels may lie further from one edge or both than is given, and one just inside the true gap may be missed."], "on DD-RSH-CAM": ["Our DFT code then relaxed the perfect cell and five of the defect's structures in DD-RSH-CAM, on the same lattice. The perfect cell's atoms hardly moved. The valence-band top is the perfect cell's highest level, moved by DD-RSH-CAM's step from its k-point to the true top, and the gap of 5.6 eV is DD-RSH-CAM's by our DFT code. DD-RSH-CAM's share of exact exchange falls from 100% at short range to 17% at long range, which is the inverse of the crystal's electronic permittivity, and is half way between at 0.3 Å.", "At each structure's end our DFT code searched for a lower electronic state, with the net spin free. The atoms were held in that search, so it can miss a state that is lower only once they have moved. For the states that count it found none more than 0.03 eV lower.", "With r²SCAN, VASP also relaxed the states that are stable or nearly so in a larger supercell, of 280 atoms whose images lie 12.8 Å apart, and corrected them likewise. That changed their energies by −0.07 eV at +2, +0.02 eV at +1, +0.06 eV at 0 and −0.07 eV at −1. DD-RSH-CAM wasn't run in that cell, and its energies at those charges are given the same changes. A still larger cell might move a level by up to as much again, either way. Any other charge takes the change of the nearest one that was repeated.", "As the Fermi level rises through the gap, the defect's charge goes from +2 to +1, then 0, then −1. (+2/+1) lies 2.73 eV above the valence-band top and 2.82 eV below the conduction-band bottom. (+1/0) lies 3.79 eV above the valence-band top and 1.77 eV below the conduction-band bottom. (0/−1) lies 5.26 eV above the valence-band top and 0.30 eV below the conduction-band bottom.", "Counting from the valence-band top, the study from r²SCAN's energies, in HSE06's gap of 5.3 eV, has (+2/+1) at 2.55 eV; (+1/0) at 3.73 eV; (0/−1) at 4.96 eV. That puts (+2/+1) 2.75 eV, (+1/0) 1.57 eV and (0/−1) 0.34 eV below HSE06's conduction-band bottom.", "At a charge of +2, it has 4 C at 1.70 Å, where C had 4 C at 1.54 Å. At a charge of +1, with one unpaired electron and 34% of the atoms' spin on one S, it has 4 C at 1.71 Å, where C had 4 C at 1.54 Å. At a charge of −1, with one unpaired electron, it has 4 C at 1.70 to 1.81 Å, where C had 4 C at 1.54 Å, and lies 0.3 Å off the site.", "The defect's own relaxation in DD-RSH-CAM gained 0.01 eV at +2, 0.01 eV at +1, 0.01 eV at 0, 0.01 eV at −1 and 0.01 eV at −2.", "At a charge of +2 the defect can capture an electron from the conduction-band bottom, which frees 2.82 eV. The atoms then move, by 0.9 amu^½ Å in mass-weighted distance, and give 0.39 eV to phonons, so the emission peaks at 2.43 eV. By the forces that set off that motion, the phonons' mean energy is 93 meV, and so the Huang–Rhys factor is 4.2. That makes the band 0.45 eV wide at half its height in the cold, and 0.46 eV at 300 K. The two states' parabolas cross 3.8 eV up, which is the classical barrier to capture without light. Any error in DD-RSH-CAM's gap passes into these energies. Stiff modes rule the phonons' mean energy, so the Huang–Rhys factor is a lower bound. This hybrid's light, as it's calculated here, wasn't checked against measurement."]}, "run_times": ["HSE06 single point, with a search for lower states, in our DFT code (128 atoms): 159 s on 8 vCPUs (AMD EPYC).", "HSE06 relaxation, with a search for lower states, in our DFT code, 2 runs (128 atoms): 114 to 722 s each on 8 vCPUs (AMD EPYC).", "HSE06 band edges of the host in our DFT code (2 atoms): 4 s on 16 vCPUs (AMD EPYC).", "HSE06 relaxation, with a search for lower states, in our DFT code, 5 runs (128 atoms): 11 to 20 s each on one H200.", "DD-RSH-CAM single point, with a search for lower states, in our DFT code (128 atoms): 202 s on 8 vCPUs (AMD EPYC).", "DD-RSH-CAM relaxation, with a search for lower states, in our DFT code, 2 runs (128 atoms): 118 to 2,382 s each on 8 vCPUs (AMD EPYC, Intel Xeon).", "DD-RSH-CAM band edges of the host in our DFT code (2 atoms): 6 s on 16 vCPUs (AMD EPYC).", "DD-RSH-CAM relaxation, with a search for lower states, in our DFT code, 5 runs (128 atoms): 18 to 26 s each on one H200.", "HSE06 single point, with a search for lower states, in our DFT code (128 atoms): 20 s on one H200.", "DD-RSH-CAM single point, with a search for lower states, in our DFT code (128 atoms): 26 s on one H200.", "HSE06 single point of a reference in our DFT code, 2 runs (4 to 32 atoms): 16 to 67 s each on 8 vCPUs (AMD EPYC).", "r²SCAN single point, with a search for lower states, in our DFT code, 5 runs (128 atoms): 28 to 131 s each on 8 vCPUs (AMD EPYC, Intel Xeon).", "r²SCAN single point of a reference in our DFT code, 2 runs (4 to 32 atoms): 4 to 6 s each on 8 vCPUs (AMD EPYC).", "G₀W₀ of the host in our DFT code (2 atoms): 8 s on 16 vCPUs (AMD EPYC).", "G₀W₀ of a doped supercell in our DFT code, 2 runs (128 atoms): 44 to 85 s each on 16 vCPUs (AMD EPYC)."]}